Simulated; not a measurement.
{"formula": "Ba2In2Sn3", "space_group": "C2/m", "property": "optical response and colour of a metal", "method": {"name": "r²SCAN", "program": "dft", "known_error": "In our tests on 21 metals, its reflectance near 633 nm missed the measured one by 4 percentage points in the median, but by 19 to 28 in copper, TiN and AuAl₂, and in an earlier test by 38 in VN."}, "notes": ["The spectrum is that of independent particles, without local fields or spin–orbit coupling. The free electrons' damping isn't calculated, but taken as 0.1 eV. The transitions between bands are smeared by 0.1 eV, and their lifetimes, which would smooth peaks and dips, are left out.", "A reflectance is a flat surface's at normal incidence, and the colour is that of its mirror reflection in daylight. They and ε are means over polarisations. The film is free-standing and has that mean ε, and the sunlight is AM1.5G. The sphere is far smaller than the wavelength, and a value for a range is a mean over photon energy.", "The lowest plasmon is taken as the first energy at which ε₁ rises through zero with an ε₂ under 2, or under 5 if that zero is sharp. The strongest peak of energy loss can lie far higher. Over 8 eV ε₁ often grazes zero, so the plasmon can be many eV wide, and another zero could have counted. Its energy hasn't been tested against measurement."], "structure": {"cell": {"a": 12.438, "b": 4.879, "c": 7.944, "beta": 109.17}, "sites": [["Ba", "4i", 0.3604, 0, 0.2151], ["In", "4i", 0.3376, 0, 0.7388], ["Sn", "2a", 0, 0, 0], ["Sn", "4i", 0.0976, 0, 0.4325]], "relaxed_in": "r²SCAN", "starting_structure": "a calculated one from the Alexandria database"}, "values": {"unscreened_plasma_energy_of_free_electrons_eV": 3.42, "least_unscreened_plasma_energy_over_polarisations_eV": 2.44, "polarisation_of_plasmon_and_onset": "in the direction in which the crystal conducts best", "lowest_plasmon_eV": 10.55, "interband_onset_eV": null, "reflectance_percent": {"450 nm": 59, "550 nm": 57, "633 nm": 59, "650 nm": 59}, "permittivity_at_633_nm": {"ε1": -1.9, "ε2": 21}, "interband_ε2": {"0.5 eV": 51, "0.75 eV": 44, "1 eV": 33, "1.25 eV": 29, "1.5 eV": 29, "2 eV": 21, "3 eV": 15, "5 eV": 4.7}, "plasmonic_quality_−ε1/ε2_at_633_nm": 0.09, "colour_CIELAB": {"L*": 81, "a*": 0, "b*": -1, "C*": 1}, "sunlight_absorbed_by_an_opaque_piece_percent": 40, "daylight_through_a_10_nm_film_percent": 22, "width_of_hyperbolic_range_eV": 0.0, "absorption_of_a_small_sphere_in_water_um2_per_um3": {"400 to 700 nm": 14, "700 to 1350 nm": 3.9}, "mean_interband_ε2_from_800_to_2500_nm": 37}, "ground_state": {"method": "r²SCAN", "program": "dft", "energy_above_hull_meV_per_atom": 77, "magnetic_order": "none"}, "notes_on_the_results": {"notes": ["The free electrons' plasma energy is 3.42 eV (4.3 at 44° from c, 3.2 along b and 2.4 at 25° from a). The plasmon is given for light polarised in the direction in which the crystal conducts best. That polarisation's ε₁ first rises through zero at 0.45 eV, but with an ε₂ of 98 that is too damped to count as a plasmon. The lowest zero that is sharp, or has little loss, is the plasmon at 10.55 eV.", "Up to 8 eV, the mean ε₂ of the transitions between bands has a local peak of 56 at 0.6 eV. For light polarised in the direction in which the crystal conducts best, the ε₂ of the transitions between bands is already over 1 at 0.3 eV, the lowest energy that is looked at, so no onset is given. A clear window, in which it stays under 1 just above the plasmon, is looked for only where the plasmon lies under 5 eV.", "At 633 nm, by axis, ε is −14 + 19i at 39° from c, 2.4 + 22i along b and 5.5 + 23i at 20° from a. Depending on the polarisation, the reflectance runs from 53 to 69%, a contrast of 17 points by the unrounded values.", "The absorption of a small sphere of it in water has no strong, clear peak between 0.5 and 5 eV, but rises to 112 μm² per μm³ by 5 eV. The sphere's plasmon needs ε₁ near −3.5 and a small ε₂.", "From 0.41 eV to 2.84 eV, ε₁ is negative for one polarisation and positive for another. But to count as hyperbolic it has to be larger in size than ε₂ in both, and no such range is 0.05 eV wide. Within that stretch it comes nearest at 1.45 eV, where ε is −22 + 36i at 39° from c and 16 + 25i at 20° from a."]}, "run_times": {"this_property": ["r²SCAN single point with independent-particle optics (7 atoms, 288 k-points, 117 bands, k·p interpolation between the k-points): 93 s on 4 vCPUs (AMD EPYC)."]}}